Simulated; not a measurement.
{"formula": "CdTeO3", "space_group": "Pnma", "property": "relaxed structure and ground state", "method": {"name": "PBEsol", "program": "dft", "in_general": "The crystal is relaxed with density functional theory in a plane-wave PAW code, using PBEsol, a GGA functional, with spin. DFT starts from a learned potential's guess (PET-MAD or PET-OMat) where that lies near the starting structure, and from the starting structure too where the guess goes far. A few collinear magnetic orders are tried wherever a moment survives, and the relaxation keeps the starting symmetry unless such an order lowers it. All this is at 0 K, for perfectly ordered crystals, without zero-point energy, spin–orbit coupling, a Hubbard U or long-range dispersion forces."}, "values": {"volume_Å3_per_atom": 14.71, "density_g_per_cm3": 6.5, "formation_energy_eV_per_atom": -1.141, "band_gap_eV": 2.6, "least_direct_gap_eV": 2.67, "magnetic_order": "none"}, "structure": {"cell": {"a": 7.384, "b": 14.447, "c": 11.03}, "sites": [["Cd", "8d", 0.0392, -0.0005, 0.2324], ["Cd", "8d", 0.2062, 0.1319, 0.9827], ["Te", "4c", 0.1978, 0.25, 0.2357], ["Te", "4c", 0.4281, 0.25, 0.7341], ["Te", "8d", 0.1828, 0.0865, 0.5005], ["O", "4c", 0.1669, 0.25, 0.8545], ["O", "4c", 0.3536, 0.25, 0.0996], ["O", "8d", 0.0016, 0.6486, 0.336], ["O", "8d", 0.0553, 0.1517, 0.1736], ["O", "8d", 0.0925, 0.6028, 0.082], ["O", "8d", 0.1303, 0.5229, 0.5912], ["O", "8d", 0.2297, 0.5062, 0.8706]], "relaxed_in": "PBEsol", "starting_structure": "a measured one from the Crystallography Open Database", "before_relaxation": {"space_group": "Pnma", "cell": {"a": 7.458, "b": 14.522, "c": 11.046}, "sites": [["Cd", "8d", 0.0352, 0.0007, 0.2329], ["Cd", "8d", 0.2169, 0.133, 0.98], ["Te", "4c", 0.1909, 0.25, 0.2336], ["Te", "4c", 0.4254, 0.25, 0.7301], ["Te", "8d", 0.194, 0.085, 0.5002], ["O", "4c", 0.16, 0.25, 0.8448], ["O", "4c", 0.3478, 0.25, 0.0982], ["O", "8d", 0.0145, 0.6492, 0.3335], ["O", "8d", 0.0596, 0.1525, 0.1743], ["O", "8d", 0.0875, 0.5951, 0.074], ["O", "8d", 0.1376, 0.5192, 0.5932], ["O", "8d", 0.2314, 0.508, 0.8686]]}}, "measured": ["Measured at 293 K: a = 7.458 Å, b = 14.522 Å and c = 11.046 Å (Poupon et al., Dalton Transactions, 2017; COD 7041643). The relaxed volume is 1.6% smaller. In the measured cell, the relaxed fractional coordinates put every atom within 0.15 Å of its measured place. One Te atom's 3 nearest O in the measured crystal lie at a mean of 1.87 Å, and in the relaxed one the same atoms lie at a mean of 1.92 Å. Either the calculation or the measurement may be at fault, since published coordinates are often much less sure than the cell."], "notes_on_the_results": {"notes": ["Relaxed CdTeO₃: space group Pnma, 80 atoms in the primitive cell, 14.71 Å³ per atom, 6.50 g/cm³", "Neighbours: Cd1 and Cd2 have 7 O (6 at 2.24 to 2.44 and 1 at 2.71 to 2.91 Å). Te1 has 3 O (1 at 1.89 and 2 at 1.90 Å) [TeO₃ trigonal pyramid]. Te2 and Te3 have 4 O (3 at 1.90 to 2.02 and 1 at 2.34 to 2.43 Å). O1 has 2 Te at 2.02 and 2.34 Å and 2 Cd at 2.24 Å. O2, O4 and O5 have 1 Te at 1.89 to 1.90 Å and 2 Cd at 2.26 to 2.40 Å. O3 has 2 Te at 1.92 and 2.43 Å and 2 Cd at 2.44 and 2.71 Å. O6 has 1 Te at 1.91 Å and 3 Cd (1 at 2.32, 1 at 2.34 and 1 at 2.91 Å). O7 has 1 Te at 1.95 Å and 3 Cd (2 at 2.29 and 1 at 2.35 Å). The shortest Cd–Cd distance is 3.41 Å.", "Formation energy: −1.141 eV per atom, from hcp Cd (space group P6_3/mmc), trigonal Te (space group P3_121) and O₂ molecules.", "Magnetism: no moments survive from a start with parallel spins.", "Band gap (PBEsol): 2.60 eV, indirect, from Γ to the zone-boundary point k = (0, 0.5, 0.5). The least direct gap is 2.67 eV, at the zone-boundary point k = (0, 0.5, 0.5). Here k is in the reciprocal axes of the conventional cell."]}, "run_times": {"this_calculation": ["The learned potential PET-MAD, first guess at the structure, which DFT may not use (80 atoms): 26 s on 4 vCPUs (AMD EPYC).", "PBEsol single point, 2 runs (80 atoms): 23 s (12 k-points, spin-polarised) and 26 s (36 k-points) on 16 vCPUs (AMD EPYC).", "PBEsol relaxation (80 atoms, 12 k-points, 7 steps): 29 s on 16 vCPUs (AMD EPYC).", "PBEsol single point with band energies, 3 runs (80 atoms, 12 k-points): from 32 s (bands at 10 k-points) to 42 s (bands at 32 k-points) on 16 vCPUs, summing to 1.8 min.", "Together these used 52 vCPU-minutes."]}}